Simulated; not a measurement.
{"material": "amorphous InGaZnO₄", "defect": "Ga vacancy", "method": "These results are calculated by density functional theory, in the hybrid HSE06 unless a key names another functional. The film is modelled by 6 periodic cells, with no surface, which were chosen from 8 for a low energy and a wide gap. First the learned potential PET-MAD-S 1.6 quenched them from the melt at about 60 K/ps, with springs to keep hot anions from pairing. r²SCAN then aged each by keeping whichever of over 100 local disturbances lowered it, and r²SCAN+rVV10 relaxed it to zero stress. Plain r²SCAN then relaxed its atoms once more. Each site is a random Ga atom of a cell. The film only relaxes about the defect, and isn't melted or annealed with it. The search can move the defect by a bond or more, and to another place at each charge. Our plane-wave PAW DFT code relaxed each charge at fixed volume and spin, first in r²SCAN (500 eV) from distorted starts and from the neighbouring charges' structures, and then in HSE06 (450 eV) from the best of those, at the k-point (¼, ¼, ¼), with Γ too for the band edges. Spin–orbit coupling and zero-point motion are left out. Charged cells have Kumagai and Oba's correction, and vertical levels that of Gake et al., both in our own code, with the film's dielectric constants from perturbation theory in r²SCAN, at Γ in one to three of its cells.", "known_error": "In our tests, mostly on vacancies, H and main-group guests in oxides and nitrides, a site's thermodynamic level in HSE06 moved by 0.05 eV in VASP at the same structures (root mean square), by 0.2 in a cell four times as large, and by 0.2 with 60% more starts, which moved a mean of six sites by 0.1. Most hardly moved, and a few by 1 eV or more. Those starts moved HSE06's vertical levels by 0.4 eV, and formation energies in both HSE06 and r²SCAN by 0.2, apart from two sites in Si₃N₄. Where we compared them, HSE06's gaps of such cells lay from about 1.5 eV under measured ones (SiO₂ and AlN) to about 1 over (Nb₂O₅), so whether a level near an edge is in a real film's gap isn't settled.", "check_against_measurements": "In HSE06, eleven vertical levels in amorphous oxides were 0.9 eV from measured absorption, photoemission and detrapping energies (root mean square), which misses our bar of 0.6, though an absorption also has the attraction that these leave out. The error in a change was 1.2 eV, against 2.1 for predicting none. HSE06's thermodynamic levels in two silicate glasses failed against redox potentials in melts: under 80% of pairs were in order, and changes were worse than predicting none. A melt compensates each charge and these cells don't, and the errors follow the defect's charge, by about 1 eV for each unit.", "definitions": "A level is the Fermi level at which two relaxed charges are equal in energy, whatever barrier lies between them. A vertical level keeps the atoms of its first charge, and has no attraction between electron and hole. Each method's edges are its own highest filled and lowest empty levels of the same cell with nothing added. They can be tail states, and they and the film's own traps can lie on the miscoordinated atoms that a fast quench leaves. U is the level at which a charge gains an electron less that at which it loses one. It is given only at sites where every carrier is on or beside the defect, so its mean needn't be the difference of the mean levels. A carrier counts as spread if under about half of it lies in a sphere of 15 atoms' volume. So small a cell can't hold a shallow, hydrogen-like state. A state with no unpaired electron is spin-restricted. Each method has its own state of each charge, which is the lowest that it found, except that one with a spread carrier has to be 0.7 eV lower to count, and one with a carrier trapped elsewhere 0.5 eV. Charges that weren't tried can be lower, as the film itself can trap further carriers. A bond is any contact within 0.45 Å of the covalent radii's sum that no third atom bridges at over 80°. Formation energies have the Fermi level at the method's own valence edge, and exchange atoms with α-Ga. They leave out what the glass itself gained, where undoing the defect shows a gain. An atom's spin or share is that in its Voronoi cell.", "charges_tried": ["−1", "−2", "−3"], "site": "4 of 6", "place_angstrom": [7.14, 2.9, 5.71], "bonds_of_the_Ga_that_was_there_in_r2scan": "O at 1.91, O at 1.91, O at 1.92, O at 1.95, O at 2.07 Å", "the_host_cells_atoms_by_number_of_bonds_in_r2scan": {"Ga": {"4": 9, "5": 5, "6": 1}, "In": {"5": 5, "6": 10}, "O": {"3": 24, "4": 36}, "Zn": {"4": 11, "5": 4}}, "structure_before_relaxing_made_from_the_r2scan_host": {"lattice_angstrom": [[10.903, -0.011, -0.027], [-0.012, 10.698, -0.102], [-0.027, -0.1, 10.955]], "positions_angstrom": {"Ga1": [5.69, 5.49, 4.15], "Ga2": [9.83, 1.01, 4.79], "Ga3": [9.52, 4.23, 11.1], "Ga4": [4.11, -0.54, 3.29], "Ga5": [3.78, 9.61, 0.17], "Ga6": [2.34, 6.7, 9.95], "Ga7": [9.78, 8.36, 5.24], "Ga8": [8.16, 7.44, -0.08], "Ga9": [10.02, 4.22, 5.88], "Ga10": [1.46, 1.82, 6.13], "Ga11": [1.55, 4.39, 7.52], "Ga12": [-0.01, 6.71, 0.47], "Ga13": [5.01, 8.21, 5.47], "Ga14": [5.27, 1.11, 8.09], "In15": [8.59, 1.51, 8.51], "In16": [2.72, 9.09, 8.07], "In17": [6.26, 4.55, 12.26], "In18": [7.21, 10.22, 10.59], "In19": [3.75, 6.66, 1.92], "In20": [1.58, 0.93, 1.96], "In21": [7.14, 10.53, 5.3], "In22": [9.68, 1.56, 0.81], "In23": [7.26, 4.57, 8.95], "In24": [11.16, 9.44, 10.3], "In25": [0.88, 8.36, 2.6], "In26": [9.12, 5.59, 3.28], "In27": [4.13, 5.8, 7.1], "In28": [4.2, 4.17, -1.23], "In29": [3.87, 2.98, 3.33], "O30": [9.85, 7.59, 10.16], "O31": [3.21, 2.49, 10.66], "O32": [10.76, 5.06, 7.33], "O33": [8.02, 0.63, 1.49], "O34": [9.54, 3.87, 1.92], "O35": [7.96, 1.67, 4.49], "O36": [6.08, 3.6, 10.45], "O37": [9.01, 0.54, 6.68], "O38": [3.69, 0.23, 8.37], "O39": [5.23, 7.38, 3.78], "O40": [9.3, 10.7, 9.89], "O41": [10.69, 9.85, 1.39], "O42": [1.63, 2.57, 7.81], "O43": [3.7, 7.79, 6.78], "O44": [4.45, 4.93, 2.85], "O45": [3.91, 9.66, 4.97], "O46": [2.21, 10.51, 0.02], "O47": [7.72, 8.63, 1.25], "O48": [5.56, 3.63, 4.93], "O49": [2.52, 4.99, 6.0], "O50": [9.61, 8.48, 7.1], "O51": [2.04, 9.99, 3.12], "O52": [8.32, 4.37, 5.25], "O53": [5.74, 2.71, 2.07], "O54": [2.07, 6.73, 3.03], "O55": [0.3, 5.04, -0.19], "O56": [-0.04, 4.95, 4.36], "O57": [3.71, 8.11, 9.82], "O58": [3.05, 5.4, 11.16], "O59": [10.59, 1.43, 3.07], "O60": [8.25, 6.23, 7.98], "O61": [0.65, 8.06, 4.85], "O62": [8.11, 5.48, 10.88], "O63": [6.79, 0.59, 8.94], "O64": [1.24, 7.59, 8.7], "O65": [5.65, 6.68, 0.85], "O66": [0.68, 2.01, 0.3], "O67": [3.73, 1.06, 2.41], "O68": [1.96, 3.17, 2.44], "O69": [5.79, 6.15, 5.9], "O70": [6.55, 8.85, 6.33], "O71": [7.79, 3.18, 7.49], "O72": [5.41, 5.67, 8.77], "O73": [10.7, 2.55, 5.58], "O74": [2.7, 5.26, 8.66], "O75": [1.02, 10.36, 8.58], "O76": [4.71, 2.93, 8.02], "O77": [8.9, 2.84, 10.13], "O78": [7.13, 5.43, 2.98], "O79": [0.73, 0.15, 5.84], "O80": [7.06, 8.27, 9.62], "O81": [9.15, 9.87, 4.26], "O82": [2.93, 2.13, 5.09], "O83": [6.08, 10.27, 3.39], "O84": [8.66, 7.05, 4.75], "O85": [10.09, 7.01, 2.05], "O86": [5.94, 1.32, 6.31], "O87": [4.17, 8.82, 1.79], "O88": [1.47, 7.77, 0.44], "O89": [5.23, 10.69, 0.02], "Zn90": [7.69, 8.19, 7.76], "Zn91": [10.29, 6.86, 8.16], "Zn92": [1.55, 6.1, 4.72], "Zn93": [0.2, 3.35, 3.21], "Zn94": [1.78, 3.77, 0.58], "Zn95": [10.51, 10.23, 7.29], "Zn96": [5.43, 7.18, 9.97], "Zn97": [4.33, 2.7, 6.2], "Zn98": [8.96, 9.74, 2.29], "Zn99": [1.98, 9.57, 5.04], "Zn100": [7.74, 6.07, 6.13], "Zn101": [6.83, 1.35, 2.84], "Zn102": [2.18, 1.23, 9.48], "Zn103": [4.72, 1.74, 0.7], "Zn104": [6.16, 8.3, 2.34]}}, "gap_in_hse06_ev": 2.78, "gap_in_r2scan_ev": 1.63, "levels": [{"charges": "−1/−2", "above_valence_edge_in_hse06_ev": 2.27, "below_conduction_edge_in_hse06_ev": 0.52, "above_valence_edge_in_r2scan_ev": 1.16}, {"charges": "−2/−3", "above_valence_edge_in_hse06_ev": 1.58, "below_conduction_edge_in_hse06_ev": 1.2, "above_valence_edge_in_r2scan_ev": 0.88}, {"charges": "−1/−3", "above_valence_edge_in_hse06_ev": 1.93, "below_conduction_edge_in_hse06_ev": 0.86, "above_valence_edge_in_r2scan_ev": 1.02}], "vertical_levels": [{"from_charge": "−2", "to_charge": "−3", "above_valence_edge_in_hse06_ev": 3.04, "below_conduction_edge_in_hse06_ev": -0.26, "notes_on_hse06": ["Here it lies within the conduction band."]}], "u_by_charge_in_hse06_ev": {"−2": -0.68}, "states_in_hse06": [{"charge": "−1", "unpaired_electrons": 0, "carriers": "on or beside the defect", "lowest_of_the_charges_tried_at_fermi_levels": "below 1.93 eV", "formation_energy_in_r2scan_ev": 8.29, "correction_included_in_hse06_ev": 0.32, "new_bonds_between_anions": ["O52–O71 at 1.44 Å"], "other_minima": [{"uncorrected_energy_over_this_in_hse06_ev": 0.64, "unpaired_electrons": 0}, {"uncorrected_energy_over_this_in_hse06_ev": 1.23, "unpaired_electrons": 2, "carriers": "some trapped elsewhere in the film"}], "unpaired_electrons_tried_in_either_method": [0, 2], "starts": {"HSE06": 4, "r²SCAN": 23}, "largest_force_ev_per_angstrom": 0.016, "relaxed_positions_of_atoms_that_moved_over_0.15_angstrom": {"Ga3": [9.65, 4.13, 11.07], "Ga8": [7.88, 7.4, -0.01], "Ga12": [-0.17, 6.74, 0.4], "In21": [7.12, 10.73, 5.33], "In22": [9.76, 1.41, 0.67], "In23": [7.28, 4.76, 9.07], "In27": [4.11, 5.64, 6.88], "In29": [3.78, 3.13, 3.4], "O30": [9.68, 7.64, 10.17], "O32": [10.69, 5.0, 7.45], "O35": [8.1, 1.52, 4.37], "O38": [3.68, 0.1, 8.6], "O44": [4.58, 5.02, 2.57], "O48": [4.81, 4.12, 4.99], "O49": [2.28, 5.05, 6.04], "O52": [8.17, 4.01, 6.25], "O56": [-0.25, 4.89, 4.43], "O58": [3.17, 5.52, 11.14], "O62": [8.32, 5.45, 10.89], "O63": [6.78, 0.75, 9.01], "O65": [6.05, 6.7, 0.58], "O68": [1.94, 3.34, 2.48], "O69": [5.81, 6.32, 5.86], "O70": [6.65, 8.91, 6.22], "O71": [8.05, 3.47, 7.58], "O72": [5.38, 5.63, 8.61], "O78": [7.19, 5.15, 3.15], "O84": [8.71, 6.83, 4.84], "O86": [5.66, 1.02, 6.4], "Zn96": [5.36, 7.19, 9.76], "Zn97": [4.6, 2.57, 6.1], "Zn104": [6.16, 8.58, 2.4]}}, {"charge": "−2", "unpaired_electrons": 1, "carriers": "on or beside the defect", "formation_energy_in_r2scan_ev": 9.46, "correction_included_in_hse06_ev": 0.86, "atoms_with_most_spin": [{"atom": "O52", "spin": 0.6, "from_where_the_vacancy_was_made_angstrom": 2.3, "bonds": "Ga at 1.83, Zn at 2.02, In at 2.28 Å"}, {"atom": "O56", "spin": 0.35, "from_where_the_vacancy_was_made_angstrom": 4.4, "bonds": "Zn at 1.93, Zn at 1.97, In at 2.12 Å"}], "other_minima": [{"uncorrected_energy_over_this_in_hse06_ev": 0.42, "unpaired_electrons": 1}], "unpaired_electrons_tried_in_either_method": [1], "starts": {"HSE06": 4, "r²SCAN": 11}, "largest_force_ev_per_angstrom": 0.034, "relaxed_positions_of_atoms_that_moved_over_0.15_angstrom": {"Ga2": [9.69, 1.11, 4.6], "Ga3": [9.58, 4.08, 11.14], "Ga8": [7.86, 7.31, -0.02], "Ga9": [9.7, 3.72, 6.51], "Ga10": [1.55, 1.7, 6.26], "Ga12": [-0.16, 6.66, 0.43], "Ga14": [5.12, 1.05, 8.24], "In15": [8.53, 1.44, 8.65], "In16": [2.56, 9.17, 7.98], "In21": [7.08, 10.73, 5.47], "In22": [9.77, 1.34, 0.84], "In24": [11.04, 9.3, 10.35], "O30": [9.67, 7.53, 10.18], "O32": [10.73, 4.95, 7.44], "O37": [8.92, 0.44, 6.86], "O38": [3.6, 0.15, 8.73], "O40": [9.22, 10.59, 9.94], "O44": [4.57, 4.96, 2.52], "O45": [3.94, 9.51, 4.86], "O48": [5.03, 3.91, 4.85], "O52": [8.65, 4.48, 5.22], "O58": [3.13, 5.53, 11.1], "O62": [8.25, 5.36, 10.8], "O63": [6.69, 0.68, 9.08], "O65": [5.99, 6.69, 0.56], "O71": [8.35, 3.3, 7.72], "O72": [5.41, 5.65, 8.61], "O73": [10.67, 2.29, 5.72], "O75": [0.88, 10.35, 8.79], "O77": [8.94, 2.61, 10.37], "O79": [1.27, -0.13, 6.38], "O81": [9.38, 9.93, 4.26], "O84": [8.61, 7.17, 4.62], "O86": [5.51, 0.93, 6.45], "O88": [1.34, 7.74, 0.38], "Zn96": [5.35, 7.21, 9.75], "Zn97": [4.56, 2.58, 6.11], "Zn99": [2.04, 9.41, 4.98], "Zn102": [2.04, 1.21, 9.7], "Zn104": [6.2, 8.46, 2.44]}}, {"charge": "−3", "unpaired_electrons": 0, "lowest_of_the_charges_tried_at_fermi_levels": "above 1.93 eV", "formation_energy_in_r2scan_ev": 10.34, "correction_included_in_hse06_ev": 1.67, "unpaired_electrons_tried_in_either_method": [0], "starts": {"HSE06": 3, "r²SCAN": 9}, "largest_force_ev_per_angstrom": 0.037, "relaxed_positions_of_atoms_that_moved_over_0.15_angstrom": {"Ga2": [9.71, 1.1, 4.55], "Ga3": [9.54, 4.07, 11.2], "Ga8": [7.83, 7.3, -0.02], "Ga9": [9.61, 3.83, 6.35], "Ga12": [-0.2, 6.65, 0.52], "Ga14": [5.11, 1.07, 8.24], "In15": [8.54, 1.48, 8.67], "In16": [2.54, 9.18, 8.0], "In21": [7.08, 10.75, 5.5], "In22": [9.79, 1.32, 0.86], "In24": [11.02, 9.27, 10.34], "In26": [9.15, 5.5, 3.5], "O30": [9.65, 7.51, 10.24], "O37": [8.86, 0.4, 6.92], "O38": [3.6, 0.17, 8.73], "O40": [9.23, 10.58, 9.95], "O44": [4.58, 4.96, 2.51], "O45": [3.93, 9.51, 4.86], "O48": [5.06, 3.89, 4.82], "O56": [0.01, 4.83, 4.46], "O62": [8.21, 5.35, 10.83], "O63": [6.69, 0.72, 9.1], "O65": [5.95, 6.7, 0.54], "O69": [5.74, 6.28, 5.83], "O71": [8.42, 3.33, 7.78], "O72": [5.38, 5.66, 8.62], "O73": [10.6, 2.28, 5.72], "O75": [0.87, 10.36, 8.79], "O77": [8.91, 2.59, 10.44], "O79": [1.24, -0.1, 6.36], "O81": [9.43, 9.92, 4.26], "O84": [8.58, 7.19, 4.68], "O86": [5.5, 0.96, 6.45], "O88": [1.31, 7.72, 0.4], "Zn96": [5.33, 7.24, 9.73], "Zn97": [4.52, 2.61, 6.11], "Zn99": [2.03, 9.42, 5.0], "Zn102": [2.02, 1.22, 9.69], "Zn104": [6.23, 8.47, 2.48]}}]}